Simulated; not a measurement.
{"formula": "CsGeI2Br", "space_group": "Cm", "property": "effective masses", "method": {"name": "r²SCAN+rVV10 without spin–orbit coupling or phonons, as the bare bands' conductivity masses, averaged over each edge's carriers at 300 K", "program": "The DFT code and BoltzTraP2 26.3.1", "known_error": "In our tests against HSE06 with spin–orbit coupling, r²SCAN's mean masses were 8% off for the electrons of 12 semiconductors and 13% off for the holes of nine, which were mostly too light."}, "notes": ["A carrier's mass is the harmonic mean over directions.", "The distance to the next band is the least at one k-point, among the states within 0.1 eV of the edge.", "Spin–orbit coupling on its heavy atoms can change the masses markedly.", "Coordinates of k are in the reciprocal axes of the conventional cell."], "caution": "The crystal's structure or ground state is in some doubt; see the notes after the results.", "structure": {"cell": {"a": 8.446, "b": 8.316, "c": 5.646, "beta": 91.41}, "sites": [["Cs", "2a", 0, 0, 0], ["Ge", "2a", 0.4758, 0, 0.5437], ["I", "4b", 0.2534, 0.2488, 0.4981], ["Br", "2a", 0.4957, 0, 0.9856]], "relaxed_in": "r²SCAN+rVV10", "starting_structure": "a calculated one, made by putting other elements into a structure from the Materials Project or the Crystallography Open Database and relaxing it with the learned potential PET-OMat"}, "values": {"electron_mass_mₑ": 0.22, "electron_masses_by_direction_mₑ": {"at 5° from a": 0.12, "along b": 0.22, "at 5° from the normal to the ab plane": 0.95}, "electron_density_of_states_mass_mₑ": 0.3, "effective_density_of_conduction_states_at_300_K_per_cm3": 4.1e+18, "conduction_bottom_at": "zone-boundary point k = (1, 0, −0.5)", "distance_to_the_next_conduction_band_eV": 0.11, "hole_mass_mₑ": 0.12, "hole_masses_by_direction_mₑ": {"at 5° from a": 0.085, "along b": 0.1, "at 5° from the normal to the ab plane": 0.27}, "hole_density_of_states_mass_mₑ": 0.12, "effective_density_of_valence_states_at_300_K_per_cm3": 1.1e+18, "valence_top_at": "zone-boundary point k = (1, 0, −0.5)", "distance_to_the_next_valence_band_eV": 1.33}, "ground_state": {"method": "r²SCAN+rVV10", "program": "dft", "energy_above_hull_meV_per_atom": 4, "magnetic_order": "none"}, "notes_on_the_results": {"notes": ["The remaining notes are on the crystal's structure and ground state.", "At its size, the gap in r²SCAN+rVV10 is typically 20 to 40% too narrow, by our tests, and can be under half the real one."]}, "run_times": {"this_property": ["r²SCAN+rVV10 single point with band energies, 2 runs (5 atoms, 48 k-points): 15 s (bands at 5 k-points) and 30 s (bands at 78 k-points) on 4 vCPUs (Intel Xeon).", "r²SCAN+rVV10 single point with band energies, 4 runs (5 atoms, 48 k-points): from 11 s (bands at 249 k-points) to 20 s (bands at 320 k-points) on 16 vCPUs (Intel Xeon), summing to 62 s.", "BoltzTraP2, band interpolation and Boltzmann transport (5 atoms, 3 bands, 575 irreducible k-points): 32 s on 4 vCPUs (AMD EPYC).", "Together these used 22 vCPU-minutes."]}}